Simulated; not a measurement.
{"subject": "Diffusion of one Rh adatom on Rh(111) with Sb in a quarter of its top layer", "series": ["Rh adatoms on Rh(111), with a solute in a quarter of its top layer, in which the solute changes"], "substrate": "The cell has Rh₆₀Sb₄ and one adatom, in 10.69 × 10.69 Å at 60°, and is 22.1 Å high. It was cut from the fcc crystal (a = 3.780 Å in PBEsol), with close-packed rows along x, and its lowest 32 atoms are held. The added element's arrangement is a chosen model, p(2×2), and wasn't compared with others, such as mixed, clustered or misfitted ones. The clean slab was relaxed in each semilocal method, also from one random shake, which found nothing lower by over 0.02 eV. No other reconstruction was tried, whatever the real face does.", "method": {"PBEsol": "Plane-wave PAW in the DFT code, with a cutoff of 420 eV (the middle of a smooth one), 3 × 3 k-points centred on Γ, Gaussian smearing of 0.15 eV extrapolated to zero, and a dipole correction. Sites and saddles were run without spin, unless a test of each found a lower magnetic state. Each site and saddle is converged to 0.03 eV/Å on DFT's own forces, and each saddle's DFT curvature along its path is negative or nearly zero, unless a doubt says otherwise. Forces had an SCF tolerance of 1e-6 eV an atom, which is looser than the default. Each energy had the default, and the program's search for lower electronic states. In a magnetic slab that search keeps the order of the slab's moments.", "r²SCAN+rVV10": "Converged in the same way at its own lattice constant (+0.2%), with a cutoff of 450 eV. Its points began at PBEsol's, and it had no search of its own for other sites or paths.", "RPBE": "Converged in the same way at its own lattice constant (+1.9%), with a cutoff of 420 eV. Its points began at PBEsol's, and it had no search of its own for other sites or paths.", "search": "The learned potential PET-MAD-S v1.6.0 and then PET-OMAD-S v1.0.0, corrected to this case's 24 PBEsol points, proposed the structures. From 9 unlike places it found 4 sites and traced 4 paths between sites, and 6 exchanges with one surface atom, of which DFT followed the lowest if it came within about 0.6 eV of the hops. Every energy here is DFT's, but which sites a saddle joins, and the stability of each point in other directions, rest on that corrected potential. An exchange that DFT didn't follow can still end far below the adatom's lowest site.", "left_out": "The energies have no zero-point or thermal part, and no spin–orbit coupling. The cell is neutral, and the surface has no defects but those named."}, "known_errors": ["No measurement on a strained, capped, alloyed or partly covered metal was compared. Against 87 measured barriers on flat faces, mostly of metals, r²SCAN+rVV10's median error is 26% (0.08 eV), more often too high than too low, which misses our mark of 20%. Between cases that share an adatom or a substrate and differ by over 0.1 eV, it has the right order in 169 of 186 pairs, with a mean error of 47% of the mean difference. The measurements have errors too, and those of different laboratories sometimes differ severalfold. On the 67 that all three have, the median errors are 25% in r²SCAN+rVV10, 26% in PBEsol and 19% in RPBE.", "Against 26 measured adsorption energies of metal atoms, nearly all on metals, r²SCAN+rVV10's median error is 26% (0.53 eV; always guessing the measured median gives 15%), and it binds too strongly in 21. That misses our mark of 10%.", "A harder search from other starts, begun on another potential, was made for 24 random cases of this sort. It changed none of 31 barriers by over 0.03 eV, and 2 more had a value in only one of the searches. Rearranged structures are only met by chance, and it met one over 0.1 eV below the usual search's lowest in 1 of those cases. In one its lowest site was 1.6 eV (20%) higher.", "In 15 random cases on flat metals, two more layers with a finer k-mesh and more vacuum changed barriers by a mean of 0.01 eV (2% of their mean size) and at most 0.03 eV, and adsorption energies by a mean of 0.04 eV (1% or less of their mean size) and at most 0.14 eV. In 1 case the larger cell gave no barrier. In one more the two cells' lowest sites were unlike structures, 2.8 eV apart.", "In 11 random cases on flat metals, a wider cell changed barriers by a mean of 0.01 eV (3% of their mean size) and at most 0.07 eV, and adsorption energies by a mean of 0.04 eV (1% of their mean size) and at most 0.11 eV. In one more the two cells' lowest sites were unlike structures, 1.1 eV apart."], "meanings": "An adsorption energy is from the clean slab and the free atom, and is negative where the atom binds. A barrier for hopping is the highest saddle on the lowest route that was found from the adatom's lowest site to a copy of it, less that site's energy. A structure counts as rearranged, and not as a site, if an atom of the slab has left its place, or if the adatom lies over 2 Å below where it would touch the slab from above (by covalent radii).", "doubts": ["Some of these results are doubtful; see the notes after them."], "energies_eV": {"barrier for hopping, in the easiest direction": {"PBEsol": 0.167, "r²SCAN+rVV10": 0.149, "RPBE": 0.158}, "adsorption energy": {"PBEsol": -4.582, "r²SCAN+rVV10": -3.8, "RPBE": -3.352}}, "agreement_between_methods": ["The barrier for hopping spans 0.018 eV among these 3 methods, or 11% of their mean size.", "The adsorption energy spans 1.230 eV among these 3 methods, or 31% of their mean size.", "They agree on the sign of each energy that more than one of them gives."], "rates_per_second": {"about": "At 25, 100, 250 and 400 °C, for crossing one copy of that saddle from the site that its barrier counts from, by transition-state theory with no tunnelling or recrossing. Every method takes PBEsol's prefactors, which treat the adatom alone, on a held slab, as a quantum harmonic oscillator. The prefactors haven't been checked against measurements, and an error of 0.1 eV in a barrier changes a rate 49-fold at 25 °C and 5.6-fold at 400 °C.", "hopping, in the easiest direction": {"prefactor": "1.8e12, 1.8e12, 1.8e12, 1.8e12 (from vibrations of 2.7, 2.7 and 5.9 THz at the site, and 4.0 and 6.0 THz across the saddle)", "note": "The barrier is under 3 kT from 400 °C in PBEsol, r²SCAN+rVV10 and RPBE. The motion is then no longer by separate hops, and the rate is only a scale.", "PBEsol": "2.7e9, 9.9e9, 4.4e10, 1.0e11", "r²SCAN+rVV10": "5.4e9, 1.7e10, 6.5e10, 1.4e11", "RPBE": "3.8e9, 1.3e10, 5.4e10, 1.2e11", "fastest_over_slowest": "2, 1.8, 1.5, 1.4"}}, "routes_in_PBEsol": {"barrier for hopping, in the easiest direction": "Routes of this height span the whole plane. On the corrected potential one of them has 4 moves, of 1.9, 1.9, 1.2 and 1.2 Å, and advances by (5.4, 0.0) Å."}, "sites_and_saddles_in_PBEsol": {"lowest site": {"place": "0.4 Å from an hcp hollow (above an atom of the second layer)", "nearest_neighbours_A": "2 Rh at 2.47, 1 Sb at 2.53", "height_over_the_clean_slab's_outermost_atom_A": 1.7, "most_displaced_atom_of_the_slab": "Sb, by 0.15 Å", "adatom's_Bader_charge_e": -0.12, "adatom's_Hirshfeld_moment_muB": 0.0, "change_in_the_work_function_eV": -0.36, "atoms_around_the_adatom_A": "Rh 0.00 0.00 0.00; Rh 0.32 -1.41 -2.00; Rh -1.06 0.98 -2.00; Sb 1.72 0.99 -1.57; Rh -2.38 -1.38 -1.96; Rh 2.96 -1.35 -2.00; Rh 0.31 3.24 -2.00; Rh 0.32 0.19 -4.16; Sb -1.04 -3.69 -1.70; Sb -3.71 0.95 -1.70"}, "saddle of the hop": {"energy_over_the_lowest_site_eV": 0.167, "place": "0.2 Å from a bridge", "nearest_neighbours_A": "1 Rh at 2.39, 1 Sb at 2.45", "height_over_the_clean_slab's_outermost_atom_A": 1.7, "most_displaced_atom_of_the_slab": "Sb, by 0.20 Å", "adatom's_Bader_charge_e": -0.15, "adatom's_Hirshfeld_moment_muB": 0.0, "change_in_the_work_function_eV": -0.34, "adatom's_rough_share_of_the_motion_along_the_path": 0.97, "atoms_around_the_adatom_A": "Rh 0.00 0.00 0.00; Rh -1.22 0.01 -2.06; Sb 1.76 -0.01 -1.70; Rh 0.22 2.20 -1.93; Rh 0.25 -2.22 -1.92; Rh -2.46 2.32 -1.99; Rh -2.48 -2.34 -1.99; Sb -3.79 -0.01 -1.66"}, "other site 1": {"energy_over_the_lowest_site_eV": 0.012, "place": "0.3 Å from an fcc hollow (above no atom of the second layer)", "nearest_neighbours_A": "2 Rh at 2.48, 1 Sb at 2.50", "height_over_the_clean_slab's_outermost_atom_A": 1.74, "most_displaced_atom_of_the_slab": "Sb, by 0.18 Å", "adatom's_Bader_charge_e": -0.14, "adatom's_Hirshfeld_moment_muB": 0.0, "change_in_the_work_function_eV": -0.35, "atoms_around_the_adatom_A": "Rh 0.00 0.00 0.00; Rh 1.11 -0.91 -2.03; Rh -0.23 1.41 -2.03; Sb -1.67 -0.96 -1.60; Rh 2.43 1.40 -2.02; Rh -0.27 -3.22 -2.03; Rh -2.92 1.38 -2.03"}}, "clean_surface": {"work_function_eV": {"PBEsol": 4.82, "r²SCAN+rVV10": 4.84, "RPBE": 4.57}, "top_layer's_d_band_centre_from_the_Fermi_level_eV": {"PBEsol": {"Rh": -1.83}}, "largest_Hirshfeld_moment_of_an_atom_muB": {"PBEsol": 0.0, "r²SCAN+rVV10": 0.43, "RPBE": 0.0}}, "free_atom": {"moment_muB": {"PBEsol": 3.0, "r²SCAN+rVV10": 3.0, "RPBE": 3.0}}, "notes_on_the_results": {"doubts": ["The clean slab is magnetic in r²SCAN+rVV10 (up to 0.43 μB on an atom), but not in PBEsol and RPBE. That magnetism may be an error of the functional, which its values then carry."]}, "run_times": ["r²SCAN+rVV10 relaxation of a bulk metal in the DFT code (1 atoms): 9 s on 8 vCPUs (AMD EPYC).", "r²SCAN+rVV10 relaxation of a clean slab (64 atoms): 2,692 s on 16 vCPUs (Intel Xeon).", "PBEsol relaxation of a bulk metal in the DFT code (1 atoms): 8 s on 8 vCPUs (AMD EPYC).", "PBEsol relaxation of a clean slab, 2 runs (64 atoms): 34 to 351 s each on 16 vCPUs (AMD EPYC, Intel Xeon).", "search for sites and paths on the learned potential PET-MAD-S v1.6.0 (65 atoms): 448 s on 8 vCPUs (AMD EPYC).", "PBEsol single points that steer the search in the DFT code, 8 runs (65 atoms): 35 to 172 s each on 16 vCPUs (AMD EPYC, Intel Xeon).", "search for sites and paths on the learned potential PET-OMAD-S v1.0.0, corrected to the DFT points so far, 4 runs (65 atoms): 191 to 377 s each on 8 vCPUs (AMD EPYC).", "PBEsol points that settle a minimum, and its search for lower states, in the DFT code, 2 runs (65 atoms): 284 to 294 s each on 16 vCPUs (Intel Xeon).", "PBEsol points that settle a saddle, and its search for lower states, in the DFT code, 2 runs (65 atoms): 207 to 397 s each on 16 vCPUs (AMD EPYC).", "PBEsol single point of a clean slab, with the search for lower states, in the DFT code (64 atoms): 214 s on 16 vCPUs (AMD EPYC).", "PBEsol states of a free atom in the DFT code (1 atoms): 15 s on 8 vCPUs (AMD EPYC).", "PBEsol single points for the adatom's vibrations in the DFT code, 2 runs (65 atoms): 111 to 148 s each on 16 vCPUs (AMD EPYC).", "r²SCAN+rVV10 single point of a clean slab, with the search for lower states, in the DFT code (64 atoms): 265 s on 16 vCPUs (AMD EPYC).", "r²SCAN+rVV10 states of a free atom in the DFT code (1 atoms): 35 s on 8 vCPUs (AMD EPYC).", "r²SCAN+rVV10 points that settle a minimum, and its search for lower states, in the DFT code, 2 runs (65 atoms): 575 to 629 s each on 16 vCPUs (AMD EPYC).", "r²SCAN+rVV10 points that settle a saddle, and its search for lower states, in the DFT code, 2 runs (65 atoms): 556 to 1,435 s each on 16 vCPUs (AMD EPYC, Intel Xeon).", "RPBE relaxation of a bulk metal in the DFT code (1 atoms): 8 s on 8 vCPUs (AMD EPYC).", "RPBE relaxation of a clean slab, 2 runs (64 atoms): 80 to 756 s each on 16 vCPUs (AMD EPYC, Intel Xeon).", "RPBE single point of a clean slab, with the search for lower states, in the DFT code (64 atoms): 621 s on 16 vCPUs (Intel Xeon).", "RPBE states of a free atom in the DFT code (1 atoms): 13 s on 8 vCPUs (AMD EPYC).", "RPBE points that settle a minimum, and its search for lower states, in the DFT code, 2 runs (65 atoms): 199 to 222 s each on 16 vCPUs (AMD EPYC).", "RPBE points that settle a saddle, and its search for lower states, in the DFT code, 2 runs (65 atoms): 278 to 699 s each on 16 vCPUs (AMD EPYC, Intel Xeon)."]}